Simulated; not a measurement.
{"formula": "CuCr2WO8", "space_group": "Cmmm", "property": "magnetocrystalline anisotropy and orbital moments", "method": {"name": "r²SCAN with spin–orbit coupling, by second variation with a local stand-in for r²SCAN's exchange–correlation kernel in the spins' response", "program": "dft", "known_error": "On 20 ferromagnetic metals in our tests, given their measured structures and orders, it had the measured easy direction for 15 and the anisotropy constant within a factor of two for 10, but another order can reverse its sign."}, "notes": ["The finest k-mesh has 3,072 points, with 77 empty bands and a smearing of 0.1 eV.", "An element's sites are numbered as they come in the structure.", "The remaining notes are on the crystal's structure and ground state.", "r²SCAN+U can choose the wrong magnetic order, or give one to a crystal that really has none."], "caution": "The crystal's structure or ground state is in some doubt; see the notes after the results.", "values": {"anisotropy_constant_MJ_per_m3": null}, "structure": {"cell": {"a": 6.506, "b": 6.439, "c": 5.859}, "sites": [["Cu", "2a", 0, 0, 0], ["Cr", "4l", 0, 0.5, 0.241], ["W", "2d", 0, 0, 0.5], ["O", "4g", 0.3185, 0, 0], ["O", "4h", 0.3007, 0, 0.5], ["O", "8n", 0, 0.2014, 0.2637]], "relaxed_in": "r²SCAN+U (U = 3 eV on Cu, 1 eV on Cr and 3 eV on W)", "starting_structure": "a calculated one from the Alexandria database"}, "ground_state": {"method": "r²SCAN+U", "program": "dft", "energy_above_hull_meV_per_atom": 73, "magnetic_order": "ferrimagnetic"}, "notes_on_the_results": {"notes": ["None of the figures below is given as a value, since it is an oxide or a halide that comes out as a metal, which is often false and then spoils the anisotropy.", "Spin–orbit coupling is added to the collinear state by second variation. In r²SCAN the spin moments within atomic spheres are Cu −0.79, Cr 1.84, W 0.07, O1 −0.20, O3 −0.11 μB. This calculation leaves out the U, so its moments and gap differ from the ground state's. The net spin moment gives μ₀M = 0.28 T. The magnetic atoms are taken to be those of Cu and Cr.", "The easiest direction comes out as c. Spins along b cost 0.112 meV per magnetic atom more, and along a, the hardest, 0.194. The barrier between the first two is K = 0.44 MJ/m³, to within about 0.03 from the k-points and their smearing.", "Orbital moments within atomic spheres, in second variation, with the spins along c and then along b, and positive where parallel to the atom's spin: Cu 0.051 and 0.051; Cr −0.034 and −0.035; W −0.013 and −0.014 μB.", "In the calculated order, spins are parallel out to 3.03 Å, and opposed in all of the Cr–Cu pairs at 3.52 Å and in all at 3.55 Å. The real crystal's pattern can be another.", "The remaining notes are on the crystal's structure and ground state.", "The crystal comes out as a metal with its U, which suits insulators: a U favours moments, and an order of charges or orbitals that would open a gap can be missed."]}, "run_times": {"this_property": ["r²SCAN single point with force-theorem magnetic anisotropy, 2 runs (12 atoms, 384 k-points, spin-polarised): 51 s and 2.5 min (3,072-point k-mesh for the non-self-consistent bands) on 16 vCPUs (Intel Xeon).", "pymatgen, Ewald sums of magnetic dipoles: 1 s on 4 vCPUs (Intel Xeon).", "Together these used 54 vCPU-minutes."]}}